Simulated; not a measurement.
{"formula": "Cs2CdGe3S8", "space_group": "P2_12_12_1", "property": "relaxed structure and ground state", "method": {"name": "optB88-vdW", "program": "VASP 6.6.1", "in_general": "The crystal is relaxed with density functional theory in VASP, a plane-wave PAW code, using optB88-vdW, a nonlocal van der Waals functional, with spin. DFT starts from a learned potential's guess (PET-MAD or PET-OMat) where that lies near the starting structure, and from the starting structure too where the guess goes far. A few collinear magnetic orders are tried wherever a moment survives, and the relaxation keeps the starting symmetry unless such an order lowers it. All this is at 0 K, for perfectly ordered crystals, without zero-point energy, spin–orbit coupling or a Hubbard U. VASP gives the energies, forces and stresses, and our own optimiser moves the atoms and the cell, with the stress corrected for the finite cutoff."}, "values": {"volume_Å3_per_atom": 28.31, "density_g_per_cm3": 3.57, "formation_energy_eV_per_atom": -0.77, "band_gap_eV": 2.07, "least_direct_gap_eV": 2.08, "magnetic_order": "none"}, "structure": {"cell": {"a": 7.461, "b": 12.304, "c": 17.268}, "sites": [["Cs", "4a", 0.2323, 0.189, 0.3474], ["Cs", "4a", 0.2465, 0.1265, 0.9476], ["Cd", "4a", 0.0249, 1.0007, 0.6528], ["Ge", "4a", 0.0238, 0.5287, 0.3456], ["Ge", "4a", 0.2347, 0.5515, 0.6761], ["Ge", "4a", 0.2396, 0.561, 0.0171], ["S", "4a", 0.0043, 0.1236, 0.7716], ["S", "4a", 0.0024, 0.4159, 0.2382], ["S", "4a", 0.0112, 0.123, 0.5323], ["S", "4a", 0.007, 0.4063, 0.4478], ["S", "4a", 0.2161, 0.1331, 0.1502], ["S", "4a", 0.2173, 0.3723, 0.6389], ["S", "4a", 0.2316, 0.3815, 0.0528], ["S", "4a", 0.2376, 0.3682, 0.842]], "relaxed_in": "optB88-vdW", "starting_structure": "a measured one from the Crystallography Open Database", "before_relaxation": {"space_group": "P2_12_12_1", "cell": {"a": 7.419, "b": 12.51, "c": 17.084}, "sites": [["Cs", "4a", 0.231, 0.1928, 0.3487], ["Cs", "4a", 0.2479, 0.1322, 0.9452], ["Cd", "4a", 0.0298, 0.9992, 0.6518], ["Ge", "4a", 0.029, 0.5297, 0.3461], ["Ge", "4a", 0.2315, 0.5481, 0.6774], ["Ge", "4a", 0.239, 0.5552, 0.0172], ["S", "4a", 0.0041, 0.1182, 0.7701], ["S", "4a", 0.009, 0.4218, 0.2393], ["S", "4a", 0.0097, 0.1158, 0.5307], ["S", "4a", 0.0124, 0.4124, 0.448], ["S", "4a", 0.2104, 0.1294, 0.15], ["S", "4a", 0.2138, 0.3768, 0.6371], ["S", "4a", 0.2323, 0.3833, 0.056], ["S", "4a", 0.2336, 0.3716, 0.8437]]}}, "measured": ["Measured at an unlisted temperature: a = 7.419 Å, b = 12.510 Å and c = 17.084 Å (Morris et al., Chemistry of Materials, 2013; COD 4001809). The relaxed volume is the same. In the measured cell, the relaxed fractional coordinates put every atom within 0.10 Å of its measured place."], "notes_on_the_results": {"notes": ["Relaxed Cs₂CdGe₃S₈: space group P2_12_12_1, 56 atoms in the primitive cell, 28.31 Å³ per atom, 3.57 g/cm³", "Neighbours: Cs1 has 10 S at 3.48 to 4.25 Å, 1 Cs at 4.25 Å and 5 Ge at 4.25 to 4.51 Å [1 more S at 4.51 Å]. Cs2 has 9 S at 3.49 to 3.85 Å. Cd has 4 S (1 at 2.54, 2 at 2.55 and 1 at 2.57 Å) [CdS₄ tetrahedron, angles 100 to 116°]. Ge1, Ge2 and Ge3 have 4 S at 2.19 to 2.32 Å [GeS₄ tetrahedron, angles 95 to 117°]. S1 and S5 have 1 Ge at 2.19 to 2.20 Å, 1 Cd at 2.54 to 2.55 Å (Ge–S–Cd 98 to 104°) and 2 Cs at 3.48 to 3.70 Å. S2 and S7 have 2 Ge at 2.27 to 2.32 Å (84 to 102° apart) and 3 Cs at 3.62 to 4.07 Å. S3 has 1 Ge at 2.19 Å, 1 Cd at 2.57 Å (Ge–S–Cd 98°) and 3 Cs (1 at 3.68, 1 at 3.74 and 1 at 3.85 Å). S4 has 2 Ge at 2.27 and 2.32 Å (104° apart) and 3 Cs (1 at 3.60, 1 at 3.77 and 1 at 4.25 Å). S6 has 2 Ge at 2.28 and 2.30 Å (85° apart) and 2 Cs at 3.70 and 3.92 Å. S8 has 1 Ge at 2.19 Å, 1 Cd at 2.55 Å (Ge–S–Cd 105°) and 1 Cs at 3.49 Å. The shortest Ge–Ge distance is 3.08 Å and Cd–Ge 3.59 Å.", "Formation energy: −0.770 eV per atom, from bcc Cs (space group Im-3m), hcp Cd (space group P6_3/mmc), Ge (space group Fd-3m) and orthorhombic S₈ (space group Fddd).", "Magnetism: no moments survive from a start with parallel spins.", "Band gap (optB88-vdW): 2.07 eV, indirect, from a point near k = (0, 0.33, 0) to Γ. At their nearest, the two edges' k-points lie 0.17 Å⁻¹ apart. The least direct gap is 2.08 eV, at Γ. Here k is in the reciprocal axes of the conventional cell."]}, "run_times": {"this_calculation": ["The learned potential PET-MAD, first guess at the structure, which DFT may not use (56 atoms): 31 s on 4 vCPUs (Intel Xeon).", "VASP, optB88-vdW single point, 2 runs (56 atoms): 7.2 min (4 k-points, spin-polarised, light settings) and 16 min (16 k-points) on 32 vCPUs (AMD EPYC).", "The learned potential PET-OMat, finite-difference Hessian to precondition DFT's relaxation (56 atoms): 14 s on 4 vCPUs (Intel Xeon).", "VASP, optB88-vdW relaxation (56 atoms, 4 k-points, 8 steps): 36 min on 32 vCPUs (AMD EPYC).", "VASP, optB88-vdW single point with band energies (56 atoms, 8 k-points, bands at 39 k-points): 47 min on 32 vCPUs (AMD EPYC).", "Together these used 56 vCPU-hours."]}}